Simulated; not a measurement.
{"formula": "Cu2CoBr6", "space_group": "Ibam", "property": "orbital make-up of the electronic states", "method": {"name": "r²SCAN+U+rVV10 (U = 3 eV on Cu and 2.3 eV on Co), with Löwdin's projections of the states", "program": "our DFT code", "known_error": "In our tests on eleven compounds of Cr to Ni, VASP's U, which acts on other orbitals than our DFT code's, gave the d states 1 to 9 points more of the valence edge, in one made the lowest empty state another band's, and moved the d states' centre up by up to 0.4 eV and the anion's p down by up to 0.6 in the five where those were compared, while another choice of orbitals often changes a share by 10 to 60% of itself."}, "notes": ["Our DFT code projects the states on free atoms' orbitals, made orthogonal by Löwdin's method, and our own script averages over energy, so counts and shares are approximate.", "A shell's centre is the mean energy of the middle 80% of its filled states, over all its element's atoms, and its marks are the means around their 10% and 90% points. Its count includes its share of the bonds, so a formally empty shell has one too.", "Energies are from the valence-band top, and states are counted down to −12 eV, or −17 for Br 4p. A shell may have gaps between its marks, so its centre is a mean and needn't be a level. Weight in a distant band can pull a mark far out, and the centre too.", "The U lowers the filled states of the shell that it acts on and raises the empty ones, so these figures depend on its size.", "The shares of the highest filled and the lowest empty state are means over any states that are degenerate with them. Those within 0.3 eV can differ, since a flatter band nearby can outweigh that state.", "The rest of the states lies in shells that aren't named, such as most elements' outer s, or in no orbital, as between the atoms. Most metals' empty p shells aren't projected on, so their neighbours' counts and shares take in part of that weight.", "These states are calculated without spin–orbit coupling, which would split Br 4p.", "The remaining notes are on the crystal's structure and ground state.", "In our tests on five chlorides and bromides, the gap in r²SCAN with a U was up to 1.5 eV too narrow.", "r²SCAN+U+rVV10 can choose the wrong magnetic order, or give one to a crystal that really has none.", "Where Cu is beyond divalent, the gap and the moments can be false: r²SCAN with a U gave both to LaCuO₃, whose films are paramagnetic metals (Wang et al., arXiv:2504.07369, 2025)."], "caution": "The crystal's structure or ground state is in some doubt; see the notes after the results.", "values": {"filled_shells": {"Cu 3d": {"electrons_per_atom": 9.5, "centre_eV": -3.39, "lower_mark_eV": -4.6, "upper_mark_eV": -1.5}, "Co 3d": {"electrons_per_atom": 7.3, "centre_eV": -3.55, "lower_mark_eV": -5.2, "upper_mark_eV": -1.2}, "Br 4p": {"electrons_per_atom": 5.5, "centre_eV": -1.95, "lower_mark_eV": -4.2, "upper_mark_eV": -0.4}}, "shares_within_0.3_eV_of_the_valence_band_top_percent": {"Br 4p": 86, "Cu 3d": 8, "Co 3d": 5, "the rest": 1}, "shares_within_0.3_eV_of_the_conduction_band_bottom_percent": {"Br 4p": 54, "Cu 3d": 42, "Co 3d": 1, "the rest": 2}, "shares_of_the_highest_filled_state_percent": {"Br 4p": 86, "Cu 3d": 11, "Co 3d": 2, "the rest": 1}, "shares_of_the_lowest_empty_state_percent": {"Br 4p": 53, "Cu 3d": 44, "Co 3d": 1, "the rest": 2}}, "structure": {"cell": {"a": 6.237, "b": 11.953, "c": 13.101}, "sites": [["Cu", "8j", 0.1478, 0.1774, 0], ["Co", "4a", 0, 0, 0.25], ["Br", "8j", 0.2244, 0.8678, 0], ["Br", "16k", 0.2446, 0.3766, 0.3337]], "relaxed_in": "r²SCAN+U+rVV10 (U = 3 eV on Cu and 2.3 eV on Co)", "starting_structure": "a calculated one from the Alexandria database"}, "ground_state": {"method": "r²SCAN+U+rVV10", "program": "our DFT code", "energy_above_hull_meV_per_atom": 103, "magnetic_order": "antiferromagnetic"}, "notes_on_the_results": {"notes": ["The remaining notes are on the crystal's structure and ground state.", "The crystal's relaxation began in space group C2/c with 18 atoms in the primitive cell, and ended within 0.03 Å of the higher symmetry of space group Ibam.", "Started from a learned potential's guess instead, DFT relaxes the crystal into another form, with space group C2/c and 26.90 Å³ per atom, which is 15 meV per atom lower, and which the energy above the hull doesn't count.", "In its magnetic order, a distortion shifts atoms by up to 0.01 Å, which is averaged out in the structure that is given.", "The electrons with a U may settle in several states, and this is the lowest that a search found in this cell."]}, "run_times": {"this_property": ["Our DFT code, r²SCAN+U+rVV10 single point with density of states (36 atoms, 45 k-points, 225-point k-mesh for the density of states, spin-polarised): 12 min on 16 vCPUs (Intel Xeon)."]}}